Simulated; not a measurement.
{"formula": "InP3O9", "space_group": "Cc", "property": "Raman spectrum", "method": {"name": "harmonic modes at Γ, from force constants, Born charges and Raman tensors by perturbation theory in r²SCAN, with Placzek's formula for a powder's areas at 532 nm and 300 K, off resonance", "program": "The DFT code, with our own scripts for the modes, their symmetries and their areas", "known_error": "In our tests on 40 insulators, half of 110 measured Raman lines were met within 1.4%, and nine in ten within 7%; the line of largest area was the one that is measured strongest in 8 of 10 crystals (whose spectra we took from memory), and no efficiency was set against a measured one."}, "notes": ["Strongest means of largest area. Widths aren't calculated, and a narrow line may stand taller.", "Only a few kinds of bond are examined in naming a mode's motion, so it may also stretch others.", "Polar modes are given at their transverse frequencies, with only the Raman area that is scattered within about 15 cm⁻¹ of those. Their longitudinal and oblique waves scatter at other frequencies, and are left out of the lines, the total and the shares.", "The remaining notes are on the crystal's structure and ground state.", "The gap in r²SCAN is typically 20 to 30% too narrow, by our tests."], "caution": "Some of these results are doubtful; see the notes after them.", "values": {"lines_allowed_by_symmetry": 75, "strongest_line_cm-1": 1201, "strongest_line_percent_of_area": 13, "strongest_line_efficiency_1e-9_per_cm_per_sr": 24, "total_efficiency_1e-9_per_cm_per_sr": 180, "lines": [{"frequency_cm-1": 76, "symmetry": "A″", "area_percent_of_strongest": "<1", "kinetic_energy_and_motion": "O 70%, In 19%"}, {"frequency_cm-1": 93, "symmetry": "A″", "area_percent_of_strongest": 2, "kinetic_energy_and_motion": "O 63%, P 21%, In 16%"}, {"frequency_cm-1": 94, "symmetry": "A′", "area_percent_of_strongest": 5, "kinetic_energy_and_motion": "O 62%, In 25%"}, {"frequency_cm-1": 104, "symmetry": "A′", "area_percent_of_strongest": 5, "kinetic_energy_and_motion": "O 78%"}, {"frequency_cm-1": 108, "symmetry": "A″", "area_percent_of_strongest": 2, "kinetic_energy_and_motion": "O 54%, P 25%, In 22%"}, {"frequency_cm-1": 116, "symmetry": "A′", "area_percent_of_strongest": 8, "kinetic_energy_and_motion": "O 62%, P 25%"}, {"frequency_cm-1": 120, "symmetry": "A″", "area_percent_of_strongest": 1, "kinetic_energy_and_motion": "O 74%, P 17%"}, {"frequency_cm-1": 127, "symmetry": "A′", "area_percent_of_strongest": 6, "kinetic_energy_and_motion": "O 85%"}, {"frequency_cm-1": 132, "symmetry": "A″", "area_percent_of_strongest": 2, "kinetic_energy_and_motion": "O 55%, In 35%"}, {"frequency_cm-1": 141, "symmetry": "A′", "area_percent_of_strongest": 4, "kinetic_energy_and_motion": "O 67%, In 19%"}, {"frequency_cm-1": 141, "symmetry": "A″", "area_percent_of_strongest": 2, "kinetic_energy_and_motion": "O 66%, In 26%"}, {"frequency_cm-1": 164, "symmetry": "A′", "area_percent_of_strongest": 4, "kinetic_energy_and_motion": "O 68%, In 20%"}, {"frequency_cm-1": 167, "symmetry": "A′", "area_percent_of_strongest": 7, "kinetic_energy_and_motion": "O 49%, In 46%"}, {"frequency_cm-1": 178, "symmetry": "A″", "area_percent_of_strongest": "<1", "kinetic_energy_and_motion": "O 48%, In 43%"}, {"frequency_cm-1": 199, "symmetry": "A″", "area_percent_of_strongest": 4, "kinetic_energy_and_motion": "O 72%, P 16%"}, {"frequency_cm-1": 210, "symmetry": "A″", "area_percent_of_strongest": 4, "kinetic_energy_and_motion": "O 65%, In 20%"}, {"frequency_cm-1": 218, "symmetry": "A′", "area_percent_of_strongest": 6, "kinetic_energy_and_motion": "O 74%, P 15%"}, {"frequency_cm-1": 219, "symmetry": "A″", "area_percent_of_strongest": 3, "kinetic_energy_and_motion": "O 80%, P 17%"}, {"frequency_cm-1": 243, "symmetry": "A′", "area_percent_of_strongest": 5, "kinetic_energy_and_motion": "O 58%, In 26%, P 17%"}, {"frequency_cm-1": 252, "symmetry": "A′", "area_percent_of_strongest": 30, "kinetic_energy_and_motion": "O 69%, In 19%"}, {"frequency_cm-1": 255, "symmetry": "A″", "area_percent_of_strongest": 12, "kinetic_energy_and_motion": "O 86%"}, {"frequency_cm-1": 264, "symmetry": "A′", "area_percent_of_strongest": 88, "kinetic_energy_and_motion": "O 92%"}, {"frequency_cm-1": 276, "symmetry": "A″", "area_percent_of_strongest": 8, "kinetic_energy_and_motion": "O 74%, In 17%"}, {"frequency_cm-1": 281, "symmetry": "A′", "area_percent_of_strongest": 14, "kinetic_energy_and_motion": "O 67%, In 16%, P 16%"}, {"frequency_cm-1": 291, "symmetry": "A″", "area_percent_of_strongest": "<1", "kinetic_energy_and_motion": "O 80%, P 16%"}, {"frequency_cm-1": 300, "symmetry": "A″", "area_percent_of_strongest": 2, "kinetic_energy_and_motion": "O 68%, P 22%"}, {"frequency_cm-1": 304, "symmetry": "A′", "area_percent_of_strongest": 58, "kinetic_energy_and_motion": "O 81%, P 18%"}, {"frequency_cm-1": 336, "symmetry": "A″", "area_percent_of_strongest": 8, "kinetic_energy_and_motion": "O 88%"}, {"frequency_cm-1": 346, "symmetry": "A′", "area_percent_of_strongest": 16, "kinetic_energy_and_motion": "O 87%"}, {"frequency_cm-1": 355, "symmetry": "A″", "area_percent_of_strongest": 7, "kinetic_energy_and_motion": "O 91%"}, {"frequency_cm-1": 361, "symmetry": "A′", "area_percent_of_strongest": 4, "kinetic_energy_and_motion": "O 89%"}, {"frequency_cm-1": 366, "symmetry": "A″", "area_percent_of_strongest": "<1", "kinetic_energy_and_motion": "O 85%"}, {"frequency_cm-1": 377, "symmetry": "A′", "area_percent_of_strongest": 26, "kinetic_energy_and_motion": "O 87%"}, {"frequency_cm-1": 390, "symmetry": "A″", "area_percent_of_strongest": 8, "kinetic_energy_and_motion": "O 88%"}, {"frequency_cm-1": 396, "symmetry": "A′", "area_percent_of_strongest": 48, "kinetic_energy_and_motion": "O 87%"}, {"frequency_cm-1": 410, "symmetry": "A′", "area_percent_of_strongest": 49, "kinetic_energy_and_motion": "O 84%, P 16%"}, {"frequency_cm-1": 431, "symmetry": "A′", "area_percent_of_strongest": 2, "kinetic_energy_and_motion": "O 88%"}, {"frequency_cm-1": 440, "symmetry": "A″", "area_percent_of_strongest": "<1", "kinetic_energy_and_motion": "O 91%"}, {"frequency_cm-1": 459, "symmetry": "A″", "area_percent_of_strongest": "<1", "kinetic_energy_and_motion": "O 87%"}, {"frequency_cm-1": 470, "symmetry": "A′", "area_percent_of_strongest": 1, "kinetic_energy_and_motion": "O 67%, P 32%"}, {"frequency_cm-1": 474, "symmetry": "A″", "area_percent_of_strongest": "<1", "kinetic_energy_and_motion": "O 65%, P 35%"}, {"frequency_cm-1": 495, "symmetry": "A″", "area_percent_of_strongest": 3, "kinetic_energy_and_motion": "O 61%, P 38%"}, {"frequency_cm-1": 499, "symmetry": "A′", "area_percent_of_strongest": 7, "kinetic_energy_and_motion": "O 72%, P 28%"}, {"frequency_cm-1": 512, "symmetry": "A″", "area_percent_of_strongest": 2, "kinetic_energy_and_motion": "O 68%, P 30%"}, {"frequency_cm-1": 521, "symmetry": "A′", "area_percent_of_strongest": 2, "kinetic_energy_and_motion": "O 67%, P 30%"}, {"frequency_cm-1": 531, "symmetry": "A″", "area_percent_of_strongest": "<1", "kinetic_energy_and_motion": "O 63%, P 34%"}, {"frequency_cm-1": 535, "symmetry": "A′", "area_percent_of_strongest": 1, "kinetic_energy_and_motion": "O 64%, P 34%"}, {"frequency_cm-1": 553, "symmetry": "A′", "area_percent_of_strongest": 3, "kinetic_energy_and_motion": "O 68%, P 30%"}, {"frequency_cm-1": 556, "symmetry": "A″", "area_percent_of_strongest": "<1", "kinetic_energy_and_motion": "O 65%, P 33%"}, {"frequency_cm-1": 590, "symmetry": "A′", "area_percent_of_strongest": "<1", "kinetic_energy_and_motion": "O 76%, P 24%"}, {"frequency_cm-1": 593, "symmetry": "A″", "area_percent_of_strongest": "<1", "kinetic_energy_and_motion": "O 76%, P 22%"}, {"frequency_cm-1": 665, "symmetry": "A′", "area_percent_of_strongest": 58, "kinetic_energy_and_motion": "P 50%, O 50%"}, {"frequency_cm-1": 697, "symmetry": "A″", "area_percent_of_strongest": "<1", "kinetic_energy_and_motion": "P 53%, O 46%"}, {"frequency_cm-1": 708, "symmetry": "A″", "area_percent_of_strongest": "<1", "kinetic_energy_and_motion": "O 51%, P 49%"}, {"frequency_cm-1": 736, "symmetry": "A′", "area_percent_of_strongest": 1, "kinetic_energy_and_motion": "P 73%, O 27%"}, {"frequency_cm-1": 758, "symmetry": "A′", "area_percent_of_strongest": "<1", "kinetic_energy_and_motion": "P 65%, O 35%"}, {"frequency_cm-1": 783, "symmetry": "A″", "area_percent_of_strongest": 2, "kinetic_energy_and_motion": "P 79%, O 21%; stretches P–O"}, {"frequency_cm-1": 944, "symmetry": "A′", "area_percent_of_strongest": "<1", "kinetic_energy_and_motion": "O 87%; stretches P–O"}, {"frequency_cm-1": 989, "symmetry": "A″", "area_percent_of_strongest": 3, "kinetic_energy_and_motion": "O 82%, P 18%; stretches P–O"}, {"frequency_cm-1": 1010, "symmetry": "A″", "area_percent_of_strongest": 1, "kinetic_energy_and_motion": "O 80%, P 20%; stretches P–O"}, {"frequency_cm-1": 1046, "symmetry": "A′", "area_percent_of_strongest": 12, "kinetic_energy_and_motion": "O 73%, P 27%; stretches P–O"}, {"frequency_cm-1": 1087, "symmetry": "A′", "area_percent_of_strongest": 1, "kinetic_energy_and_motion": "O 75%, P 25%; stretches P–O"}, {"frequency_cm-1": 1098, "symmetry": "A″", "area_percent_of_strongest": "<1", "kinetic_energy_and_motion": "O 83%, P 17%; stretches P–O"}, {"frequency_cm-1": 1117, "symmetry": "A″", "area_percent_of_strongest": "<1", "kinetic_energy_and_motion": "O 85%; stretches P–O"}, {"frequency_cm-1": 1118, "symmetry": "A′", "area_percent_of_strongest": 5, "kinetic_energy_and_motion": "O 88%; stretches P–O"}, {"frequency_cm-1": 1129, "symmetry": "A′", "area_percent_of_strongest": "<1", "kinetic_energy_and_motion": "O 89%; stretches P–O"}, {"frequency_cm-1": 1162, "symmetry": "A″", "area_percent_of_strongest": 15, "kinetic_energy_and_motion": "O 76%, P 24%; stretches P–O"}, {"frequency_cm-1": 1169, "symmetry": "A″", "area_percent_of_strongest": 4, "kinetic_energy_and_motion": "O 75%, P 24%; stretches P–O"}, {"frequency_cm-1": 1201, "symmetry": "A′", "area_percent_of_strongest": 100, "kinetic_energy_and_motion": "O 72%, P 28%; stretches P–O"}, {"frequency_cm-1": 1219, "symmetry": "A′", "area_percent_of_strongest": 29, "kinetic_energy_and_motion": "O 56%, P 44%; stretches P–O"}, {"frequency_cm-1": 1225, "symmetry": "A″", "area_percent_of_strongest": 33, "kinetic_energy_and_motion": "O 58%, P 42%; stretches P–O"}, {"frequency_cm-1": 1237, "symmetry": "A′", "area_percent_of_strongest": 1, "kinetic_energy_and_motion": "O 58%, P 42%; stretches P–O"}, {"frequency_cm-1": 1254, "symmetry": "A″", "area_percent_of_strongest": 1, "kinetic_energy_and_motion": "O 56%, P 44%; stretches P–O"}, {"frequency_cm-1": 1258, "symmetry": "A′", "area_percent_of_strongest": 2, "kinetic_energy_and_motion": "O 58%, P 42%; stretches P–O"}, {"frequency_cm-1": 1328, "symmetry": "A″", "area_percent_of_strongest": 2, "kinetic_energy_and_motion": "O 59%, P 41%; stretches P–O"}], "optical_modes_by_where_symmetry_allows_them": {"Raman and infrared": "37A′ + 38A″"}, "mean_electronic_permittivity": 2.55}, "structure": {"cell": {"a": 13.616, "b": 6.611, "c": 9.703, "beta": 127.56}, "sites": [["In", "4a", 0, 0.2352, 0], ["P", "4a", 0.1447, 0.1045, 0.8289], ["P", "4a", 0.2438, 0.4291, 0.7293], ["P", "4a", 0.355, 0.0835, 0.671], ["O", "4a", 0.0367, 0.1198, 0.831], ["O", "4a", 0.1359, 0.0478, 0.2086], ["O", "4a", 0.1605, 0.4167, 0.0973], ["O", "4a", 0.1685, 0.3211, 0.785], ["O", "4a", 0.2599, 0.2599, 0.6267], ["O", "4a", 0.27, 0.073, 0.0189], ["O", "4a", 0.3661, 0.4944, 0.8902], ["O", "4a", 0.397, 0.0142, 0.3372], ["O", "4a", 0.4523, 0.1621, 0.6598]], "relaxed_in": "r²SCAN", "starting_structure": "a calculated one from the Materials Project"}, "ground_state": {"method": "r²SCAN", "program": "dft", "energy_above_hull_meV_per_atom": 0, "magnetic_order": "none"}, "notes_on_the_results": {"notes": ["The line at 264 cm⁻¹ is 88% as strong as the strongest, so a small error could make them change places.", "In the vibration at 1201 cm⁻¹, with the largest move of an atom taken as 0.1 Å, the first-order changes of length include −0.04 to +0.14 Å for P–O (1.48 to 1.60 Å long, and changing most at 1.49) and −0.09 to −0.05 Å for In–O (2.12 to 2.15 Å long, and changing most at 2.15).", "For the three strongest lines, the sites with at least 15% of the kinetic energy are: O2 (18%), O7 (18%) and O8 (18%) in the A′ line at 1201 cm⁻¹; O1 (29%), O2 (17%) and O8 (15%) in the A′ line at 264 cm⁻¹; P2 (17%), P1 (17%), O5 (16%) and P3 (16%) in the A′ line at 665 cm⁻¹. An element's sites are numbered in the structure's order.", "A separate calculation of its harmonic spectrum, by frozen waves, found no imaginary mode at its own wavevectors."]}, "run_times": {"this_property": ["r²SCAN DFPT Γ-point phonons, permittivity and Born charges with their ground state (26 atoms, 36 k-points, further k-points of its own for the field's response): 65 s on 16 vCPUs (AMD EPYC).", "r²SCAN DFPT Raman tensors and χ⁽²⁾ with their ground state (26 atoms, 18 k-points, further k-points of its own for the field's response): 53 s on 16 vCPUs (AMD EPYC).", "Together these used 31 vCPU-minutes."]}}